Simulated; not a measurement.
{"formula": "Ca2Au3Zn5", "space_group": "P-4m2", "property": "plasma frequency and Fermi velocity", "method": {"name": "r²SCAN", "program": "The DFT code and BoltzTraP2 26.3.1", "known_error": "In our tests on 28 metals, its plasma frequencies missed the measured ones by 13% in the median and were mostly too high, most of all in the magnets Fe and FeSn, at 1.7 and 2.6 times the measured."}, "notes": ["BoltzTraP2 interpolated the bands from 4608 irreducible k-points. The sums over the Fermi surface are at 300 K, without spin–orbit coupling. The plasma frequency is Drude's, unscreened. All electrons are taken to have one mean free path λ, which isn't calculated. Correlations that make electrons heavier are left out."], "values": {"plasma_frequency_eV": 5.82, "rms_fermi_velocity_1e5_m_per_s": 8.58, "resistivity_times_mean_free_path_1e-16_ohm_m2": 13.3, "lowest_plasma_frequency_eV": 4.32, "highest_plasma_frequency_eV": 6.44, "resistivity_times_mean_free_path_along_best_axis_1e-16_ohm_m2": 10.9, "resistivity_times_mean_free_path_along_worst_axis_1e-16_ohm_m2": 23.8}, "structure": {"cell": {"a": 4.026, "c": 11.996}, "sites": [["Ca", "2g", 0, 0.5, 0.2575], ["Au", "1a", 0, 0, 0], ["Au", "2g", 0, 0.5, 0.8413], ["Zn", "1b", 0.5, 0.5, 0], ["Zn", "1c", 0.5, 0.5, 0.5], ["Zn", "1d", 0, 0, 0.5], ["Zn", "2g", 0, 0.5, 0.6301]], "relaxed_in": "r²SCAN", "starting_structure": "a calculated one from the Alexandria database"}, "ground_state": {"method": "r²SCAN", "program": "dft", "energy_above_hull_meV_per_atom": 93, "magnetic_order": "none"}, "notes_on_the_results": {"notes": ["The plasma frequency is 6.44 eV in the ab plane and 4.32 along c, with a root mean square of 5.82. On their own k-mesh, these sums have 0.34 states per eV and atom at the Fermi level.", "The resistivity times λ is 10.9 × 10⁻¹⁶ Ω m² in the ab plane and 23.8 along c, with a harmonic mean of 13.3."]}, "run_times": {"this_property": ["r²SCAN single point with band energies (10 atoms, 256 k-points, bands at 50 k-points): 47 s on 4 vCPUs (Intel Xeon).", "r²SCAN single point with band energies, 14 runs (10 atoms, 256 k-points): from 21 s (bands at 115 k-points) to 67 s (bands at 320 k-points) on 16 vCPUs (Intel Xeon), summing to 11 min.", "BoltzTraP2, band interpolation and Boltzmann transport, 5 runs (10 atoms, 9 bands): from 12 s (50 irreducible k-points) to 45 s (1,734 irreducible k-points) on 4 vCPUs (AMD EPYC), summing to 1.8 min.", "BoltzTraP2, band interpolation and Boltzmann transport (10 atoms, 9 bands, 4,608 irreducible k-points): 1.8 min on 32 vCPUs (AMD EPYC).", "Together these used 4.1 vCPU-hours."]}}